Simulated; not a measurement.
{"formula": "In7GaP8", "space_group": "F-43m", "property": "Seebeck coefficient against doping and temperature", "of": {"carriers": "holes"}, "method": {"name": "Boltzmann equation at a constant relaxation time, on r²SCAN's bands with spin–orbit coupling and without rVV10", "program": "The DFT code and BoltzTraP2 26.3.1"}, "notes": ["BoltzTraP2 interpolated the bands from 80 k-points that symmetry leaves distinct, and misses further points near the edges by about 1 meV.", "Each mass is that of one parabolic band with as many holes and the same conductivity or Seebeck coefficient.", "While one sign of carrier conducts, the coefficient depends on how the relaxation time changes with energy, and not on its length. The second set of values has scattering in proportion to the density of states, which in doped crystals missed measurements by more, nearly always falling short, and sometimes had the wrong sign.", "The highest power factor is sought among the dopings of 10¹⁷ to 10²¹ per cm³ that give the coefficient the carriers' own sign, and leave the Fermi level within 0.5 eV of the gap.", "Doping only moves the Fermi level in the static crystal's bands, which is crude at 10²¹ per cm³. Phonon drag and polarons are left out, and whether the crystal can be so doped or so heated isn't calculated."], "caution": "Some of these results are doubtful; see the notes after them.", "values": {"net_doping_per_cm3": [1e+18, 1e+19, 1e+20, 1e+21], "seebeck_coefficient_microvolt_per_K": {"300 K": [520, 326, 158, 48], "600 K": [632, 434, 244, 88], "900 K": [676, 489, 295, 117]}, "seebeck_coefficient_with_scattering_by_density_of_states_microvolt_per_K": {"300 K": [437, 247, 102, 28], "600 K": [557, 362, 183, 57], "900 K": [265, 421, 236, 80]}, "conductivity_over_relaxation_time_1e18_per_ohm_m_s": {"300 K": [0.049, 0.49, 4.9, 51], "600 K": [0.05, 0.5, 5.0, 50], "900 K": [0.05, 0.49, 5.0, 48]}, "undoped_seebeck_coefficient_microvolt_per_K": {"600 K": -541, "900 K": -316}, "undoped_seebeck_coefficient_with_scattering_by_density_of_states_microvolt_per_K": {"600 K": -832, "900 K": -542}, "undoped_conductivity_over_relaxation_time_1e18_per_ohm_m_s": {"600 K": 0.00021, "900 K": 0.011}, "undoped_carriers_of_each_sign_per_cm3": {"600 K": 740000000000000.0, "900 K": 4.1e+16}, "fermi_level_below_the_valence_band_top_eV": {"300 K": [-0.08, -0.02, 0.06, 0.26], "600 K": [-0.23, -0.11, 0.02, 0.25], "900 K": [-0.41, -0.23, -0.04, 0.23]}, "conductivity_mass_in_electron_masses": {"300 K": [0.57, 0.57, 0.58, 0.56], "600 K": [0.57, 0.57, 0.57, 0.56], "900 K": [0.57, 0.57, 0.57, 0.58]}, "seebeck_mass_in_electron_masses": {"300 K": [1.2, 1.3, 1.4, 1.6], "600 K": [1.5, 1.5, 1.5, 1.6], "900 K": [1.5, 1.5, 1.5, 1.5]}, "highest_power_factor_over_relaxation_time_1e10_W_per_m_K2_s": {"300 K": 14, "600 K": 42, "900 K": 70}, "doping_at_that_power_factor_per_cm3": {"300 K": 3e+20, "600 K": 5e+20, "900 K": 7e+20}, "seebeck_coefficient_at_that_power_factor_microvolt_per_K": {"300 K": 100, "600 K": 124, "900 K": 147}, "gap_of_these_bands_eV": 1.02}, "structure": {"cell": {"a": 11.661}, "sites": [["In", "4a", 0, 0, 0], ["In", "24g", 0.0004, 0.25, 0.25], ["Ga", "4b", 0.5, 0.5, 0.5], ["P", "16e", 0.3804, 0.3804, 0.3804], ["P", "16e", 0.875, 0.875, 0.875]], "relaxed_in": "r²SCAN+rVV10", "starting_structure": "an ordered model of a disordered alloy, made by putting other elements into a structure from the Materials Project or the Crystallography Open Database and relaxing it with the learned potential PET-OMat"}, "ground_state": {"method": "r²SCAN+rVV10", "program": "dft", "energy_above_hull_meV_per_atom": 14, "magnetic_order": "none"}, "notes_on_the_results": {"notes": ["The undoped crystal's own electrons and holes change the coefficient by 10 μV/K or more up to 10¹⁸ per cm³ at 900 K, and the second set's often at heavier doping and lower temperature too. Those values hang on the gap, and on giving electrons and holes the same relaxation time. r²SCAN usually makes a gap too narrow. HSE06 gives these bands a gap of 1.42 eV.", "The bands have a gap of 1.02 eV, against a gap of 1.05 eV without spin–orbit coupling.", "Within 0.3 eV of their top, the valence bands have maxima at Γ (one valley, shared by 2 bands) and at Γ (one valley, 0.10 eV lower).", "The undoped values hang on the gap, and the coefficient above all on the assumption that electrons and holes have the same relaxation time. At 600 and 900 K they hold only for a perfect crystal, since a real one's defects can outnumber so few carriers. At 600 K the coefficient can be tens of μV/K off, since the sums count no state over 18 kT from the Fermi level. At 300 K the gap is too wide for the sums to give them.", "The remaining notes are on the crystal's structure and ground state.", "At its size, the gap in r²SCAN+rVV10 is typically 20 to 40% too narrow, by our tests, and can be under half the real one."], "on_the_method": {"known_error": "In our only tests with gaps over 1 eV in r²SCAN, on three oxides and TiCoSb, whose gaps reach 2.2 eV, it fell short of all 14 measured coefficients, typically by a third."}}, "run_times": {"this_property": ["r²SCAN single point, 2 runs (16 atoms): 5 s (3×3×3 k-mesh) and 8 s (5×5×5 k-mesh) on 4 vCPUs (AMD EPYC).", "r²SCAN single point with band energies, 2 runs (16 atoms, 3×3×3 k-mesh): 6 s (bands at 2 k-points) and 12 s (bands at 22 k-points) on 4 vCPUs (AMD EPYC).", "r²SCAN+SOC single point with band energies, 4 runs (16 atoms, 3×3×3 k-mesh): from 16 s (bands at 10 k-points) to 46 s (bands at 42 k-points) on 16 vCPUs (AMD EPYC), summing to 2.1 min.", "BoltzTraP2, band interpolation and Boltzmann transport (16 atoms, 36 bands, 80 irreducible k-points): 9 s on 4 vCPUs (AMD EPYC).", "BoltzTraP2, band interpolation and search for valleys (16 atoms, 36 bands, 80 irreducible k-points): 7 s on 4 vCPUs (AMD EPYC).", "Together these used 36 vCPU-minutes."]}}